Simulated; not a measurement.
{"formula": "C10H9N3O2", "space_group": "P2_1", "property": "refractive index and optical absorption", "method": {"name": "r²SCAN+rVV10 by independent particles, moved to HSE06's gap, without excitons, local fields, phonons or spin–orbit coupling", "program": "dft", "known_error": "In our tests on three crystals of molecules or rare-gas atoms the refractive index was 6 to 9% too high, partly because their relaxed cells are denser than the measured ones."}, "notes": ["Local fields, which are strong in a molecule or a molecular ion, would lower the index most along its bonds, and can halve the birefringence, though they hardly changed a carbonate's.", "The onsets rest on HSE06's gap, which is too narrow in such crystals, and leave out excitons, which lower a real edge and so take back much of that error, or reverse it. In our two tests, that gap lay 0.3 and 0.4 eV above the measured edge of absorption.", "Coordinates of k are in the reciprocal axes of the conventional cell.", "The remaining notes are on the crystal's structure and ground state.", "In a crystal of molecules, the gap in r²SCAN+rVV10 was typically 35 to 45% narrower than by G₀W₀ in our tests."], "structure": {"cell": {"a": 4.134, "b": 18.96, "c": 5.732, "beta": 95.37}, "sites": [["C", "2a", -0.0317, 0.0015, 0.4916], ["C", "2a", 0.0993, 0.3229, 0.7328], ["C", "2a", 0.0598, 0.1128, 0.1873], ["C", "2a", 0.1333, 0.5558, 0.8882], ["C", "2a", 0.0978, 0.8117, 0.942], ["C", "2a", 0.1801, 0.5, 0.7372], ["C", "2a", 0.1623, 0.0582, 0.5669], ["C", "2a", 0.2089, 0.1142, 0.4156], ["C", "2a", 0.3895, 0.4381, 0.818], ["C", "2a", 0.4133, 0.1757, 0.4938], ["H", "2a", 0.0702, 0.4587, 0.388], ["H", "2a", 0.0982, 0.1564, 0.0707], ["H", "2a", 0.1738, 0.3152, 0.5587], ["H", "2a", 0.2503, 0.5555, 0.0654], ["H", "2a", 0.2319, 0.7901, 0.8055], ["H", "2a", 0.274, 0.0602, 0.7451], ["H", "2a", 0.305, 0.7131, 0.2481], ["H", "2a", 0.548, 0.4506, 0.9751], ["H", "2a", 0.5399, 0.4216, 0.681], ["O", "2a", 0.4428, 0.6693, 0.2917], ["O", "2a", 0.4416, 0.2277, 0.3703], ["N", "2a", 0.0718, 0.3708, 0.0816], ["N", "2a", 0.0887, 0.7805, 0.1544], ["N", "2a", 0.1972, 0.3768, 0.8723]], "relaxed_in": "r²SCAN+rVV10", "starting_structure": "a measured one from the Crystallography Open Database"}, "values": {"refractive_index_at_long_wavelengths": 1.75, "electronic_permittivity": 3.08, "refractive_index_at_589_nm": 1.8, "refractive_index_at_589_nm_by_polarisation": {"at 14° from a": 1.65, "at 20° from c": 1.85, "along b": 1.88}, "birefringence_at_long_wavelengths": 0.201, "birefringence_at_589_nm": 0.228, "abbe_number": 25, "onset_of_direct_absorption_at_1_per_μm_eV": 4.68, "onset_above_band_gap_eV": 0.0, "onset_of_direct_absorption_at_10_per_μm_eV": 4.76, "direct_absorption_at_589_nm_per_μm": 0, "efficiency_of_an_ideal_solar_cell_0.5_μm_thick_by_direct_absorption_percent": 0.0}, "ground_state": {"method": "r²SCAN+rVV10", "program": "dft", "energy_above_hull_meV_per_atom": 220, "magnetic_order": "none"}, "notes_on_the_results": {"notes": ["Every transition is moved up by 0.77 eV, which makes the least direct gap 4.68 eV, as in HSE06. That is also its band gap.", "The transition across r²SCAN+rVV10's least direct gap, at the zone-boundary point k = (0, 0, 0.5), is weak: its Kane energy 2|p|²/m is 0.73 eV, as a mean over polarisations. That is summed over the 2 transitions within about 0.03 eV of the lowest. The first transition at that point whose mean Kane energy is 1 eV or more lies 0.65 eV higher. But absorption is strong just above that gap, so the transition across the least direct gap doesn't describe the edge.", "The polarisations' onsets lie close together: their spread, from where one reaches 1 per μm to where all do, is 0.06 eV.", "Up to 12 eV, the mean ε₂, smoothed by 0.1 eV, has 5 peaks, of which the lowest in energy and the most prominent are 3.2 at 5.5 eV, 4.1 at 6.2 eV, 2.8 at 7.6 eV and 1.5 at 8.4 eV.", "The remaining notes are on the crystal's structure and ground state.", "Its volume ends 6% smaller than in the measured structure from which it began. The calculation leaves out thermal and zero-point expansion."]}, "run_times": {"this_property": ["HSE06 single point with band energies (48 atoms, 15 k-points, bands at 7 k-points): 77 s on 16 vCPUs (Intel Xeon).", "r²SCAN+rVV10 single point with independent-particle optics (48 atoms, 40 k-points, 20-point k-mesh for the optics, 188 bands, k·p interpolation between the k-points): 64 s on 16 vCPUs (Intel Xeon).", "r²SCAN+rVV10 single point with independent-particle optics (48 atoms, 40 k-points, 1 k-point for the optics, 71 empty bands): 43 s on 16 vCPUs (Intel Xeon).", "Together these used 49 vCPU-minutes."]}}